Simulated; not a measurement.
{"formula": "Y3CuSi3", "space_group": "C2/m", "property": "electric field gradients and quadrupole couplings", "method": {"name": "r²SCAN", "program": "dft", "known_error": "In our tests on 74 crystals, none a known magnet or with a U, 83 quadrupole couplings lay typically 10% from the measured ones, but small ones can be far off, and in four salts with nearly degenerate d orbitals Fe's Mössbauer splittings were mostly 1.6 to 3 times too large."}, "notes": ["The gradients are for atoms at rest. Vzz is the tensor's principal value of largest size. A coupling is the size of eQVzz/h, for the isotope's tabulated quadrupole moment Q (Stone, IAEA, INDC(NDS)-0833, 2021). A site's number counts its element's sites in the structure's order.", "The gradients are those of the magnetic state, whose order, uneven filling of the orbitals or slight distortion can give a site a gradient or an asymmetry that the structure's symmetry forbids. Where it makes a site's atoms differ, the largest is given. An NQR line leaves out the hyperfine field of that order, which would split it."], "caution": "Some of these results are doubtful; see the notes after them.", "structure": {"cell": {"a": 10.428, "b": 4.223, "c": 13.632, "beta": 110.77}, "sites": [["Y", "4i", 0.034, 0, 0.3802], ["Y", "4i", 0.1034, 0, 0.9228], ["Y", "4i", 0.247, 0, 0.2242], ["Cu", "4i", 0.2532, 0, 0.6004], ["Si", "4i", 0.3694, 0, 0.456], ["Si", "4i", 0.3892, 0, 0.9246], ["Si", "4i", 0.4565, 0, 0.7675]], "relaxed_in": "r²SCAN", "starting_structure": "a calculated one from the Alexandria database"}, "values": {"sites": {"Y1": {"Vzz_1e21_V_per_m2": 3.32, "asymmetry": 0.24}, "Y2": {"Vzz_1e21_V_per_m2": -1.02, "asymmetry": 0.89}, "Y3": {"Vzz_1e21_V_per_m2": 2.78, "asymmetry": 0.85}, "Cu": {"Vzz_1e21_V_per_m2": 1.39, "asymmetry": 0.12, "Vzz_axis": "at 87° to its shortest bond (to Si)", "isotope": "63Cu", "quadrupole_coupling_size_MHz": 7.41, "highest_NQR_line_MHz": 3.71}, "Si1": {"Vzz_1e21_V_per_m2": 3.92, "asymmetry": 0.22}, "Si2": {"Vzz_1e21_V_per_m2": -2.95, "asymmetry": 0.6}, "Si3": {"Vzz_1e21_V_per_m2": 3.02, "asymmetry": 0.65}}}, "ground_state": {"method": "r²SCAN", "program": "dft", "energy_above_hull_meV_per_atom": 31, "magnetic_order": "antiferromagnetic"}, "notes_on_the_results": {"notes": ["By Löwdin's projections, Cu's d orbitals hold 9.68 electrons, and dxy + dx²−y² − (dxz + dyz)/2 − dz² is −0.03, with z along the axis of Vzz. These counts move charge from anions to cations, so they compare only between sites with like neighbours, and to about 0.03 electron. A positive imbalance makes Vzz more positive, but uneven p orbitals, which aren't counted, often outweigh it.", "At Y1, Y2, Y3, Si1, Si2 and Si3, a coarser mesh of k-points may change the gradient by up to a quarter, or by 0.04 × 10²¹ V/m² where it is small.", "Where the asymmetry is near 1, Vzz's sign and axis say little.", "The remaining notes are on the crystal's structure and ground state.", "Only some starts reach its moments, and DFT often gives such a metal moments that the real one lacks, so this one's may not be real."]}, "run_times": {"this_property": ["r²SCAN single point with electric field gradients, 2 runs (14 atoms, spin-polarised): 3.4 min (400 k-points) and 5.6 min (800 k-points) on 16 vCPUs (AMD EPYC).", "r²SCAN single point (14 atoms, 400 k-points, spin-polarised): 3.8 min on 16 vCPUs (AMD EPYC).", "Together these used 3.4 vCPU-hours."]}}